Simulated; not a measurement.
{"formula": "VFeB4", "space_group": "P6/mmm", "property": "magnetic moments under pressure", "method": {"name": "r²SCAN, from cells of slightly less and more volume with the shape and atoms relaxed, at 0 K", "program": "dft", "known_error": "In our tests of r²SCAN on three strongly magnetic metals, the net moment's fall with pressure was within 12% of the measured one in two of them, but three times too small in YFe₂, and in 29 crystals whose d ln m/d ln V was 1 or more, another meta-GGA found no magnetic order in half, and typically differed by a factor of two in the rest."}, "notes": ["The remaining notes are on the crystal's structure and ground state.", "r²SCAN puts the magnetic metals Cr, Fe and Co too low in energy beside many of their compounds, so one that has been made can seem unstable, most of all where that element is among its competing phases.", "r²SCAN can give a metal moments that are too large, or that the real one lacks, and can choose the wrong order."], "caution": "The crystal's structure or ground state is in some doubt; see the notes after the results.", "structure": {"cell": {"a": 2.987, "c": 5.953}, "sites": [["V", "1a", 0, 0, 0], ["Fe", "1b", 0, 0, 0.5], ["B", "4h", "1/3", "2/3", 0.2519]], "relaxed_in": "r²SCAN", "starting_structure": "a calculated one from the Open Quantum Materials Database"}, "values": {"log_moment_slope_with_log_volume": 3.09, "hydrostatic_bulk_modulus_GPa": 207}, "ground_state": {"method": "r²SCAN", "program": "dft", "energy_above_hull_meV_per_atom": 96, "magnetic_order": "antiferromagnetic"}, "notes_on_the_results": {"notes": ["With 2% less and more volume (steps of 0.02 in ln V), and the shape and atoms relaxed, in the same magnetic order, the pressure changes by +4.34 and −3.95 GPa, which is a bulk modulus of 207 GPa. Each 1% of volume changes a by 0.17% and c by 0.66%.", "The integral of the spin density's size, which is 0.44 μB per atom, changes by −6.43% when squeezed and by +5.94% when stretched, so d ln m/d ln V is 3.09.", "The remaining notes are on the crystal's structure and ground state.", "A non-collinear magnetic order, of which none was calculated, is likely to be lower.", "In its magnetic order, a distortion strains the crystal by up to 0.6% and shifts atoms by up to 0.07 Å, which is averaged out in the structure that is given."]}, "run_times": {"this_property": ["r²SCAN relaxation in a fixed cell, 6 runs (24 atoms, 504 k-points, spin-polarised): from 25 s (4 steps) to 1.7 min (6 steps) on 16 vCPUs, summing to 5.2 min."]}}